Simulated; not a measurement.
{"formula": "FeSn3", "space_group": "Cmce", "property": "orbital make-up of the electronic states", "method": {"name": "r²SCAN, with Löwdin's projections of the states", "program": "our DFT code", "known_error": "In our tests on 61 crystals, our DFT code and VASP agreed within 0.05 eV on a centre and 1 point on a share nine times in ten, but another choice of orbitals often changes a share by 10 to 60% of itself, and typically moves a centre by 0.1 eV, or by 0.3 for an early metal's d and 0.7 for a metal's p."}, "notes": ["Our DFT code projects the states on free atoms' orbitals, made orthogonal by Löwdin's method, and our own script averages over energy, so counts and shares are approximate.", "A shell's centre is the mean energy of the middle 80% of its filled states, over all its element's atoms, and its marks are the means around their 10% and 90% points. Its count includes its share of the bonds, so a formally empty shell has one too.", "Energies are from the Fermi level, and states are counted down to −12 eV, or −17 for Sn 5s and Sn 5p. A shell may have gaps between its marks, so its centre is a mean and needn't be a level. Weight in a distant band can pull a mark far out, and the centre too.", "Densities of states are of both spins, and are converged to about 5%, except beside narrow peaks and in dips. Those at the Fermi level are averaged over about 0.1 eV, so beside a steep edge they take in its tail.", "The rest of the states lies in shells that aren't named, such as most elements' outer s, or in no orbital, as between the atoms. Most metals' empty p shells aren't projected on, so their neighbours' counts and shares take in part of that weight.", "These states are calculated without spin–orbit coupling, which would split Sn 5p.", "The remaining notes are on the crystal's structure and ground state.", "r²SCAN puts the magnetic metals Cr, Fe and Co too low in energy beside many of their compounds, so one that has been made can seem unstable, most of all where that element is among its competing phases. r²SCAN puts grey tin, the reference for Sn, about 0.1 eV per atom too far below white tin, the metal (against the real difference in Mehl et al., arXiv:2010.07168). So a metal's formation energy can be about 0.1 eV too high for each Sn atom, as our fit to measured intermetallics also finds, with a wide scatter. That changes its energy above the hull only where elemental Sn is a competing phase.", "r²SCAN can give a metal moments that are too large, or that the real one lacks, and can choose the wrong order."], "caution": "The crystal's structure or ground state is in some doubt; see the notes after the results.", "values": {"filled_shells": {"Fe 3d": {"electrons_per_atom": 6.8, "centre_eV": -2.53, "lower_mark_eV": -4.3, "upper_mark_eV": -0.7}, "Sn 5s": {"electrons_per_atom": 1.5, "centre_eV": -7.28, "lower_mark_eV": -10.2, "upper_mark_eV": -2.5}, "Sn 5p": {"electrons_per_atom": 2.6, "centre_eV": -3.42, "lower_mark_eV": -8.2, "upper_mark_eV": -0.8}}, "states_at_the_fermi_level_per_eV_per_atom": 0.41, "mean_states_per_eV_per_atom_in_ranges_from_the_fermi_level": {"−1.5 to 0 eV": 0.61, "−0.3 to 0 eV": 0.52, "0 to 0.3 eV": 0.39, "0 to 1.5 eV": 0.6}, "shares_at_the_fermi_level_percent": {"Fe 3d": 43, "Sn 5p": 42, "Sn 5s": 10, "the rest": 5}, "states_at_the_fermi_level_per_eV_per_atom_of_its_element": {"Fe 3d": 0.71, "Sn 5s": 0.056, "Sn 5p": 0.23}}, "structure": {"cell": {"a": 17.65, "b": 6.434, "c": 6.437}, "sites": [["Fe", "8d", 0.0721, 0, 0], ["Sn", "8f", 0, 0.1571, 0.343], ["Sn", "16g", 0.1646, 0.238, 0.7358]], "relaxed_in": "r²SCAN", "starting_structure": "a calculated one from the Open Quantum Materials Database"}, "ground_state": {"method": "r²SCAN", "program": "our DFT code", "energy_above_hull_meV_per_atom": 160, "magnetic_order": "ferromagnetic"}, "notes_on_the_results": {"notes": ["Within 1.5 eV of the Fermi level the density of states, per eV and atom and averaged over about 0.1 eV, is highest (0.76) at +1.45 eV. Within 1.5 eV of the Fermi level it is lowest (0.38) at +0.10 eV.", "The remaining notes are on the crystal's structure and ground state.", "The crystal's relaxation moved far from the starting structure."]}, "run_times": {"this_property": ["Our DFT code, r²SCAN single point with density of states (16 atoms, 6×6×6 k-mesh, 1,210-point k-mesh for the density of states, spin-polarised): 3.0 min on 16 vCPUs (AMD EPYC)."]}}